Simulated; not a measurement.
{"formula": "WN2", "space_group": "Fd-3m", "property": "electronic permittivity and Born charges", "method": {"name": "HSE06 perturbation theory, with the ions held, on the structure from r²SCAN", "program": "dft", "known_error": "In our tests of HSE06 on 19 crystals without moments, the electronic permittivity was typically 2% from the measured one, and at worst 35% too low."}, "notes": ["The indices and the reflectance, at normal incidence, hold well below the gap and above the vibrations, and the polarisability is by Clausius and Mossotti's relation.", "Tensors have x along a and y in the plane of a and b, and a Born tensor is that of the atom at its site's listed position, with a row for each direction of the field.", "The structure's stability wasn't tested in HSE06.", "The values leave out spin–orbit coupling."], "caution": "Some of these results are doubtful; see the notes after them.", "values": {"electronic_permittivity": 7.58, "refractive_index": 2.75, "principal_refractive_indices": [2.753, 2.753, 2.753], "birefringence": 0.0, "reflectance_below_the_gap": 0.218, "electronic_polarisability_Å3_per_formula_unit": 12.6, "electronic_permittivity_tensor": [[7.58, 0, 0], [0, 7.58, 0], [0, 0, 7.58]], "born_charges_e": [{"site": "W", "mean": 10.52}, {"site": "N", "mean": -5.26, "tensor": [[-5.26, -4.53, -4.53], [-4.53, -5.26, -4.53], [-4.53, -4.53, -5.26]]}]}, "structure": {"origin_choice": 2, "cell": {"a": 8.504}, "sites": [["W", "8a", 0.125, 0.125, 0.125], ["N", "16c", 0, 0, 0]], "relaxed_in": "r²SCAN", "starting_structure": "a calculated one from the Materials Project"}, "ground_state": {"method": "r²SCAN", "program": "dft", "energy_above_hull_meV_per_atom": 166, "magnetic_order": "none"}, "notes_on_the_results": {"notes": ["Where the gap without exact exchange is narrow or closed, as it is here, HSE06's electronic permittivity can be far off.", "The remaining notes are on the crystal's structure and ground state.", "The crystal's relaxation began in space group Pna2_1 with 12 atoms in the primitive cell, and ended within 0.03 Å of the higher symmetry of space group Fd-3m.", "Another structure of this formula, one from the Materials Project in space group P6_3/mmc, lies 59 meV per atom below the crystal.", "At its size, the gap in r²SCAN is typically 20 to 40% too narrow, by our tests, and can be under half the real one."]}, "run_times": {"this_property": ["HSE06 single point (6 atoms, 4×4×4 k-mesh): 9 s on 16 vCPUs (Intel Xeon).", "HSE06 DFPT permittivity and Born charges with their ground state (6 atoms, 4×4×4 k-mesh, 6×6×6 non-uniform k-mesh for the field's response in a reduced basis, 3×3×3 k-mesh for the exact exchange in that response): 6.5 min on 16 vCPUs (Intel Xeon).", "Together these used 1.8 vCPU-hours."]}}